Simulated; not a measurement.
{"formula": "Li3NpO4", "space_group": "I4/mmm", "property": "band gap", "method": {"name": "HSE06, without phonons or spin–orbit coupling", "program": "dft", "known_error": "We have no test on such magnets, and in our tests on four magnetic dioxides of actinides HSE06 missed the measured gap by 0.3 eV on average."}, "notes": ["Whether the gap is direct is judged in the zone of the magnetic cell, which is twice as large as the crystal's primitive cell and folds its bands.", "Spin–orbit coupling, which is left out, splits a partly filled f shell, and may change this gap markedly.", "The remaining notes are on the crystal's structure and ground state.", "A partly filled 5f shell has several states in r²SCAN, and a calculation can end in one that is up to 0.1 eV per atom above the lowest, with another gap and another ranking of the magnetic orders.", "The ground state's moments on neptunium are the spins alone, without the orbital moments that spin–orbit coupling brings. The real moments on neptunium, and their order, may be quite different, or they may vanish.", "r²SCAN puts the filled 5f levels of neptunium too high and the empty ones too low, so the real gap may be much wider than r²SCAN's, as it was by 1.5 to 2 eV in our tests of three dioxides.", "r²SCAN can choose the wrong magnetic order, or give one to a crystal that really has none."], "caution": "The crystal's structure or ground state is in some doubt; see the notes after the results.", "values": {"band_gap_eV": 3.06, "gap_type": "indirect", "least_direct_gap_eV": 3.38, "band_gap_with_spin_orbit_eV": null}, "structure": {"cell": {"a": 4.48, "c": 8.278}, "sites": [["Li", "2a", 0, 0, 0], ["Li", "4d", 0, 0.5, 0.25], ["Np", "2b", 0, 0, 0.5], ["O", "4c", 0, 0.5, 0], ["O", "4e", 0, 0, 0.2619]], "relaxed_in": "r²SCAN", "starting_structure": "a guess, made by putting other elements into another crystal's structure, and relaxing or resizing it with learned potentials"}, "ground_state": {"method": "r²SCAN", "program": "dft", "energy_above_hull_meV_per_atom": 9, "band_gap_eV": 0.97, "band_gap_with_spin_orbit_eV": 0.82, "magnetic_order": "antiferromagnetic"}, "notes_on_the_results": {"notes": ["HSE06 with spin–orbit coupling isn't set up here for magnets. The change that the coupling makes in r²SCAN would leave a gap of 2.91 eV, but what it does to this partly filled shell there needn't hold in HSE06.", "The remaining notes are on the crystal's structure and ground state.", "In its magnetic order, a distortion strains the crystal by up to 0.7% and shifts atoms by up to 0.04 Å, which is averaged out in the structure that is given."]}, "run_times": {"this_property": ["HSE06 single point with band energies, 2 runs (16 atoms, 60 k-points, bands at 3 k-points, spin-polarised): 3.3 to 4.3 min each on 16 vCPUs (Intel Xeon).", "PBEsol+U single point, 3 runs (16 atoms, 25 k-points, spin-polarised): 6 to 23 s each on 4 vCPUs (Intel Xeon), summing to 44 s.", "PBEsol+U search for the lowest filling of the orbitals (16 atoms, 25 k-points, spin-polarised, light settings): 51 s on 4 vCPUs (Intel Xeon).", "Together these used 2.1 vCPU-hours."]}}